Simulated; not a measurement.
{"formula": "Cr3NiN", "space_group": "P2_1/m", "property": "plasma frequency and Fermi velocity", "method": {"name": "r²SCAN", "program": "The DFT code and BoltzTraP2 26.3.1", "known_error": "In our tests on 28 metals, its plasma frequencies missed the measured ones by 13% in the median and were mostly too high, most of all in the magnets Fe and FeSn, at 1.7 and 2.6 times the measured."}, "notes": ["BoltzTraP2 interpolated the bands from 280 irreducible k-points. The sums over the Fermi surface are at 300 K, without spin–orbit coupling. The plasma frequency is Drude's, unscreened. All electrons are taken to have one mean free path λ, which isn't calculated. Correlations that make electrons heavier are left out.", "These are the figures of the magnetic order that is given, and can change much with that order.", "The remaining notes are on the crystal's structure and ground state.", "r²SCAN can give a metal moments that are too large, or that the real one lacks, and can choose the wrong order.", "r²SCAN puts the magnetic metals Cr, Fe and Co too low in energy beside many of their compounds, so this crystal's energy above the hull may be too high."], "caution": "The crystal's structure or ground state is in some doubt; see the notes after the results.", "structure": {"cell": {"a": 2.753, "b": 8.025, "c": 5.213, "beta": 104.25}, "sites": [["Cr", "2e", 0.0625, 0.25, 0.0514], ["Cr", "4f", 0.3934, 0.0343, 0.7192], ["Ni", "2e", 0.7835, 0.25, 0.4922], ["N", "2a", 0, 0, 0]], "relaxed_in": "r²SCAN", "starting_structure": "a calculated one from the Alexandria database"}, "values": {"plasma_frequency_eV": 1.88, "rms_fermi_velocity_1e5_m_per_s": 1.66, "resistivity_times_mean_free_path_1e-16_ohm_m2": 24.4, "lowest_plasma_frequency_eV": 1.22, "highest_plasma_frequency_eV": 2.18, "resistivity_times_mean_free_path_along_best_axis_1e-16_ohm_m2": 18.6, "resistivity_times_mean_free_path_along_worst_axis_1e-16_ohm_m2": 52.7}, "ground_state": {"method": "r²SCAN", "program": "dft", "energy_above_hull_meV_per_atom": 159, "magnetic_order": "antiferromagnetic"}, "notes_on_the_results": {"notes": ["The plasma frequency is 2.18 eV along b, 2.09 at 4° from a and 1.22 at 4° from the normal to the ab plane, with a root mean square of 1.88. On their own k-mesh, these sums have 0.55 states per eV and atom at the Fermi level.", "The resistivity times λ is 18.6 × 10⁻¹⁶ Ω m² at 2° from a, 20.0 along b and 52.7 at 2° from the normal to the ab plane, with a harmonic mean of 24.4.", "The remaining notes are on the crystal's structure and ground state.", "The crystal's relaxation began in space group Cmcm with 10 atoms in the primitive cell, and didn't keep that symmetry.", "Another structure of this formula, one built by analogy in space group P-4m2, lies 26 meV per atom below the crystal.", "Against the structure on which the magnetic orders were first compared, the lowest one's relaxation strains the crystal by up to 3.2% and shifts atoms by up to 0.14 Å."]}, "run_times": {"this_property": ["r²SCAN single point with band energies, 3 runs (20 atoms, 384 k-points, spin-polarised): from 54 s (bands at 108 k-points) to 1.9 min (bands at 320 k-points) on 16 vCPUs (Intel Xeon), summing to 4.0 min.", "BoltzTraP2, band interpolation and Boltzmann transport, 2 runs (20 atoms, 20 bands): 4 s (108 irreducible k-points) and 4 s (280 irreducible k-points) on 4 vCPUs (AMD EPYC).", "Together these used 65 vCPU-minutes."]}}